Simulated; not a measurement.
{"formula": "DyCrO4", "space_group": "I4_122", "property": "Bader charges", "method": {"name": "r²SCAN+U (U = 1 eV on Cr), with Bader's analysis of the density", "program": "our DFT code", "known_error": "In our tests on ten compounds of lanthanides with 4f in the core, our DFT code's charge on the lanthanide was 0.03 to 0.08 e higher than VASP's, and no other element's differed by more."}, "notes": ["A Bader charge is not an oxidation state: in a salt it's usually smaller, and in an alloy it also counts how the atoms share the space.", "Our own script averages the atoms' charges, and gives any maximum of the density on a bond between two like atoms of a non-metal or metalloid to those atoms.", "The remaining notes are on the crystal's structure and ground state.", "Dy is calculated as trivalent, with its 4f electrons held in the core, so their moment and levels are left out. Its PAW file is pslibrary's, regenerated with an added f projector that was set by agreement with VASP.", "r²SCAN+U can choose the wrong magnetic order, or give one to a crystal that really has none.", "With a U, an order of the d orbitals can distort a crystal far more than it really does."], "values": {"mean_charges_e": {"Dy": 2.27, "Cr": 2.11, "O": -1.1}, "mean_basin_volumes_Å3": {"Dy": 12.8, "Cr": 7.6, "O": 14.6}}, "structure": {"cell": {"a": 7.106, "c": 6.232}, "sites": [["Dy", "4a", 0, 0, 0], ["Cr", "4b", 0, 0, 0.5], ["O", "16g", 0.005, 0.6829, 0.9243]], "relaxed_in": "r²SCAN+U (U = 1 eV on Cr)", "starting_structure": "a measured one from the Crystallography Open Database"}, "ground_state": {"method": "r²SCAN+U", "program": "our DFT code", "energy_above_hull_meV_per_atom": 0, "magnetic_order_without_4f_moments": "ferromagnetic"}, "notes_on_the_results": {"notes": ["The remaining notes are on the crystal's structure and ground state.", "The crystal's structure is within 0.1 Å of space group I4_1/amd.", "The crystal's relaxation began in space group Imma with 12 atoms in the primitive cell, and didn't keep that symmetry.", "In our tests on oxides of tetravalent or pentavalent Cr, so narrow a gap in r²SCAN with a U was typically a quarter of HSE06's. So it may be several times too narrow, though the only one that we could set against measurement was too wide."]}, "run_times": {"this_property": ["Our DFT code, r²SCAN+U single point with Bader charges (12 atoms, 256 k-points, spin-polarised): 79 s on 4 vCPUs (AMD EPYC)."]}}